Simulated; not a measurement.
{"material": "amorphous Hf₉₂Te₈ oxide", "family": "optical oxide films and glasses", "design": {"base": "Hf", "second": "Te", "second_percent": 8, "third": null, "third_percent": 0, "fourth": null, "fourth_percent": 0}, "nominal_atomic_percent": {"Hf": 30.67, "O": 66.67, "Te": 2.67}, "method": "One cell of this glass, which learned potentials quenched from the melt and DFT then relaxed. One cell's values scatter about the glass's. Springs kept the hot anions from pairing. So fast a quench leaves more disorder than a real glass has, and the composition may really crystallise or unmix. VASP then calculated the cells in r²SCAN+rVV10 at one k-point, without spin. A cell counts as relaxed if no force is over 0.15 eV/Å. A learned potential proposes how the ions follow a strain or a field, and directions in which it slides are pinned. That can leave one cell's modulus a fifth too high. The moduli are Voigt's averages, an upper bound. Neighbours are counted within 1.32 times the cation's usual distance to its three nearest anions, and their means are over the cations. The mean bond length averages each kind of bond's median. The formation energy is from the elements' crystals and molecules, whose runs had their own cutoff and k-meshes, with no correction. The electrons' responses are plain r²SCAN's. The spectrum is of independent electrons on a finer mesh, with the empty bands raised by HSE06's shift. Tauc's line is fitted where α is 30,000 to 200,000 per cm, and no gap is given where it ends well below the cells' lowest transitions. The index is at 633 nm, from ε∞ in a finite field, with that spectrum's dispersion.", "check_against_measurements": {"summary": "Against measurements on dense films and bulk glasses of oxides and oxynitrides, this method's mean error, and its root-mean-square error in a change, were: density 1% low and 5% (45 cases); Young's modulus 18% low and 21% (29 cases); index 1% high and 3% (34 cases); dielectric constant κ 3% low and 37% (76 cases); Tauc gap 13% low and 23% (31 cases, and 1 with no value). Over amorphous materials of all sorts, they were 1% high and 2% for 50 bond lengths, and 1% high and 13% for 53 coordination numbers. No formation energy or thermal conductivity was compared.", "properties": {"density": {"bar": "met", "least_change_taken_as_resolved": "12%"}, "Young's modulus": {"bar": "missed, with an error in a change of 21% (23% among films), against a bar of 11% and 64% for predicting no change", "least_change_taken_as_resolved": "26%"}, "refractive index": {"bar": "missed, with an error in a change of 4.1% among films, against a bar of 3.5% and 19% for predicting no change", "least_change_taken_as_resolved": "7%"}, "dielectric constant κ": {"bar": "missed, with an error in a change of 37% (45% among films), against a bar of 15% and 90% for predicting no change", "least_change_taken_as_resolved": "57%"}, "Tauc gap": {"bar": "missed, with an error in a change of 23%, against a bar of 9% and 39% for predicting no change", "least_change_taken_as_resolved": "26%"}, "mean bond length": {"bar": "missed, with an error in a change of 2.7% among films, against a bar of 2% and 22% for predicting no change", "least_change_taken_as_resolved": "4%"}, "mean coordination number": {"bar": "missed, with an error in a change of 13% (15% among films), against a bar of 10% and 69% for predicting no change", "least_change_taken_as_resolved": "17%"}}}, "atoms_in_the_cell": {"Hf": 31, "O": 68, "Te": 3}, "density_g_per_cm3": 9.528, "youngs_modulus_gpa": 160.145, "mean_coordination": 6.618, "mean_bond_length_angstrom": 2.122, "formation_energy_ev_per_atom": -3.506, "static_dielectric_constant": 20.074, "refractive_index": 2.154, "tauc_gap_ev": 3.874, "bulk_modulus_gpa": 150.452, "shear_modulus_gpa": 60.542, "electronic_dielectric_constant": 4.489, "hse06_gap_between_levels_at_gamma_ev": 4.261, "failures": [], "structure_from_the_learned_potential": {"cubic_cell_side_angstrom": 10.731, "positions_angstrom": {"Hf": [[2.972, 5.58, 6.806], [5.323, 9.47, 0.231], [4.421, 8.293, 5.182], [6.308, 5.324, 6.851], [10.13, 0.218, 7.915], [9.979, 1.133, 3.791], [0.336, 0.321, 0.185], [8.098, 0.298, 1.069], [2.32, 2.908, 2.113], [6.848, 2.147, 9.452], [8.255, 8.042, 10.069], [6.834, 10.27, 7.729], [1.69, 2.976, 9.506], [4.453, 2.77, 7.673], [4.245, 10.656, 2.83], [7.073, 10.713, 4.359], [9.476, 5.12, 8.66], [8.056, 2.399, 6.208], [1.308, 8.915, 5.515], [2.01, 1.298, 5.186], [3.381, 10.654, 7.709], [5.455, 6.793, 1.925], [4.167, 5.143, 10.153], [10.278, 8.704, 2.733], [4.56, 7.83, 8.452], [8.958, 7.96, 6.498], [2.729, 5.966, 3.501], [0.064, 5.567, 1.059], [1.113, 7.888, 8.788], [7.741, 4.41, 0.722], [2.571, 8.258, 1.197]], "O": [[0.837, 9.756, 9.389], [0.741, 2.488, 3.891], [1.664, 7.654, 2.926], [0.241, 4.533, 9.913], [0.008, 8.851, 7.082], [6.579, 3.344, 7.435], [3.019, 4.156, 8.372], [1.441, 1.929, 0.594], [2.548, 7.192, 5.305], [4.506, 4.344, 6.309], [4.367, 7.504, 10.546], [5.04, 9.407, 6.91], [9.818, 6.864, 2.255], [4.339, 2.028, 1.536], [9.256, 0.518, 10.144], [0.567, 10.365, 4.218], [9.484, 3.747, 7.103], [4.459, 8.571, 2.165], [8.649, 6.07, 10.541], [0.351, 1.588, 8.973], [2.115, 4.758, 5.08], [7.158, 5.581, 2.606], [7.726, 9.404, 5.962], [3.0, 1.608, 8.763], [6.768, 0.049, 10.126], [4.698, 6.653, 3.883], [3.1, 9.786, 4.675], [6.218, 10.602, 1.887], [3.724, 1.434, 6.228], [3.469, 6.222, 1.596], [6.696, 0.91, 6.057], [0.927, 9.566, 1.49], [8.664, 9.341, 8.32], [2.76, 1.252, 3.287], [7.311, 2.342, 0.775], [8.08, 6.257, 7.421], [8.145, 1.891, 4.126], [4.054, 9.645, 9.323], [3.85, 3.945, 3.21], [5.183, 3.3, 9.605], [3.454, 10.234, 0.975], [2.619, 8.661, 7.373], [5.443, 1.423, 3.843], [5.454, 1.026, 8.256], [8.181, 1.245, 8.011], [9.896, 1.064, 1.794], [5.723, 5.083, 0.743], [6.453, 8.475, 9.005], [2.79, 3.941, 0.279], [9.102, 9.129, 0.813], [9.978, 7.158, 8.803], [4.799, 6.831, 6.584], [2.847, 6.587, 8.674], [1.318, 2.792, 6.522], [10.266, 7.978, 4.805], [1.349, 4.771, 2.392], [7.692, 6.982, 4.948], [1.223, 7.184, 0.035], [0.725, 5.488, 7.148], [8.723, 10.082, 3.282], [8.119, 3.823, 9.533], [5.588, 9.485, 4.133], [9.747, 1.107, 6.007], [6.734, 7.98, 0.818], [7.396, 4.336, 5.194], [5.477, 5.815, 8.671], [9.423, 4.24, 1.698], [1.483, 0.065, 6.71]], "Te": [[8.424, 5.541, 4.003], [0.316, 4.17, 5.753], [5.447, 2.961, 2.72]]}}, "structure_relaxed_by_dft": {"cubic_cell_side_angstrom": 10.687, "positions_angstrom": {"Hf": [[2.957, 5.55, 6.779], [5.304, 9.439, 0.23], [4.384, 8.27, 5.181], [6.285, 5.305, 6.786], [10.089, 0.218, 7.893], [9.933, 1.126, 3.77], [0.345, 0.327, 0.168], [8.069, 0.301, 1.055], [2.303, 2.906, 2.115], [6.828, 2.137, 9.406], [8.235, 8.005, 10.023], [6.802, 10.229, 7.691], [1.691, 2.973, 9.482], [4.439, 2.753, 7.628], [4.219, 10.616, 2.824], [7.037, 10.659, 4.328], [9.435, 5.088, 8.619], [8.006, 2.391, 6.158], [1.292, 8.864, 5.474], [1.996, 1.284, 5.171], [3.352, 10.607, 7.697], [5.437, 6.774, 1.917], [4.161, 5.116, 10.1], [10.245, 8.677, 2.709], [4.554, 7.789, 8.418], [8.918, 7.92, 6.49], [2.714, 5.946, 3.483], [0.055, 5.546, 1.046], [1.11, 7.845, 8.735], [7.706, 4.39, 0.727], [2.556, 8.234, 1.182]], "O": [[0.869, 9.722, 9.327], [0.73, 2.488, 3.878], [1.646, 7.645, 2.922], [0.25, 4.517, 9.869], [0.019, 8.79, 7.054], [6.546, 3.331, 7.397], [3.016, 4.14, 8.34], [1.437, 1.932, 0.6], [2.525, 7.153, 5.283], [4.483, 4.318, 6.261], [4.373, 7.464, 10.511], [5.016, 9.369, 6.89], [9.766, 6.829, 2.268], [4.325, 2.034, 1.548], [9.22, 0.494, 10.071], [0.559, 10.314, 4.183], [9.446, 3.719, 7.067], [4.445, 8.553, 2.137], [8.642, 6.037, 10.517], [0.351, 1.593, 8.939], [2.1, 4.732, 5.064], [7.139, 5.581, 2.598], [7.696, 9.37, 5.934], [2.993, 1.604, 8.741], [6.746, 0.038, 10.082], [4.675, 6.646, 3.866], [3.067, 9.759, 4.656], [6.206, 10.575, 1.902], [3.704, 1.412, 6.21], [3.448, 6.215, 1.588], [6.653, 0.905, 6.028], [0.932, 9.536, 1.468], [8.637, 9.293, 8.28], [2.736, 1.248, 3.278], [7.297, 2.326, 0.77], [8.047, 6.212, 7.411], [8.091, 1.881, 4.084], [4.018, 9.587, 9.297], [3.83, 3.943, 3.216], [5.166, 3.281, 9.566], [3.435, 10.213, 0.966], [2.625, 8.603, 7.318], [5.397, 1.422, 3.846], [5.428, 1.008, 8.224], [8.148, 1.239, 7.961], [9.864, 1.046, 1.77], [5.698, 5.054, 0.754], [6.432, 8.437, 8.965], [2.779, 3.944, 0.289], [9.096, 9.083, 0.801], [9.922, 7.133, 8.765], [4.777, 6.793, 6.555], [2.839, 6.551, 8.655], [1.317, 2.786, 6.506], [10.2, 7.931, 4.787], [1.334, 4.763, 2.392], [7.618, 6.926, 4.979], [1.195, 7.163, 0.031], [0.708, 5.472, 7.127], [8.69, 10.038, 3.257], [8.093, 3.802, 9.495], [5.543, 9.441, 4.121], [9.708, 1.106, 5.96], [6.723, 7.962, 0.82], [7.373, 4.305, 5.144], [5.472, 5.783, 8.624], [9.388, 4.21, 1.702], [1.462, 0.05, 6.687]], "Te": [[8.405, 5.545, 3.985], [0.309, 4.15, 5.728], [5.424, 2.961, 2.737]]}}, "run_times": ["melt and quench on the learned potential PET-MAD-S 1.6 (with VASP's single points, to correct its pressure), 6 runs (99 to 102 atoms): 5,348 to 7,030 s each on 4 vCPUs (AMD EPYC, Intel Xeon).", "r²SCAN+rVV10 relaxation in VASP, 6 runs (99 to 102 atoms): 356 to 1,684 s each on 16 vCPUs (AMD EPYC, Intel Xeon).", "r²SCAN response to a field in VASP, 4 runs (99 to 102 atoms): 1,382 to 2,427 s each on 16 vCPUs (AMD EPYC).", "r²SCAN+rVV10 force constants in VASP, 4 runs (99 to 102 atoms): 652 to 1,104 s each on 16 vCPUs (AMD EPYC, Intel Xeon).", "r²SCAN+rVV10 elastic constants in VASP, 6 runs (99 to 102 atoms): 853 to 1,842 s each on 16 vCPUs (AMD EPYC, Intel Xeon).", "HSE06 levels in VASP, 4 runs (99 to 102 atoms): 235 to 394 s each on 16 vCPUs (AMD EPYC).", "r²SCAN optical spectrum in VASP, 4 runs (99 to 102 atoms): 587 to 990 s each on 16 vCPUs (AMD EPYC, Intel Xeon)."]}